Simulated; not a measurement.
{"formula": "Ba2Zn2Ga", "space_group": "C2/m", "property": "electric field gradients and quadrupole couplings", "method": {"name": "r²SCAN", "program": "dft", "known_error": "In our tests on 74 crystals, none a known magnet or with a U, 83 quadrupole couplings lay typically 10% from the measured ones, but small ones can be far off, and in four salts with nearly degenerate d orbitals Fe's Mössbauer splittings were mostly 1.6 to 3 times too large."}, "notes": ["The gradients are for atoms at rest. Vzz is the tensor's principal value of largest size. A coupling is the size of eQVzz/h, for the isotope's tabulated quadrupole moment Q (Stone, IAEA, INDC(NDS)-0833, 2021). A site's number counts its element's sites in the structure's order.", "The gradients are those of the magnetic state, whose order, uneven filling of the orbitals or slight distortion can give a site a gradient or an asymmetry that the structure's symmetry forbids. Where it makes a site's atoms differ, the largest is given. An NQR line leaves out the hyperfine field of that order, which would split it."], "caution": "Some of these results are doubtful; see the notes after them.", "structure": {"cell": {"a": 11.268, "b": 5.09, "c": 11.416, "beta": 115.96}, "sites": [["Ba", "4i", 0.0929, 0, 0.3729], ["Ba", "4i", 0.3233, 0, 0.8415], ["Zn", "4i", 0.0996, 0, 0.9592], ["Zn", "4i", 0.4059, 0, 0.388], ["Ga", "4i", 0.3648, 0, 0.1493]], "relaxed_in": "r²SCAN", "starting_structure": "a calculated one from the Alexandria database"}, "values": {"sites": {"Ba1": {"Vzz_1e21_V_per_m2": 4.95, "asymmetry": 0.23, "isotope": "137Ba", "quadrupole_coupling_size_MHz": 28.3, "highest_NQR_line_MHz": 14.3}, "Ba2": {"Vzz_1e21_V_per_m2": 7.38, "asymmetry": 0.14, "isotope": "137Ba", "quadrupole_coupling_size_MHz": 42.1, "highest_NQR_line_MHz": 21.1}, "Zn1": {"Vzz_1e21_V_per_m2": -2.36, "asymmetry": 0.93, "isotope": "67Zn", "quadrupole_coupling_size_MHz": 6.96, "highest_NQR_line_MHz": 1.86}, "Zn2": {"Vzz_1e21_V_per_m2": -6.63, "asymmetry": 0.18, "isotope": "67Zn", "quadrupole_coupling_size_MHz": 19.6, "highest_NQR_line_MHz": 5.83}, "Ga": {"Vzz_1e21_V_per_m2": -2.59, "asymmetry": 0.57, "Vzz_axis": "at 47° to its shortest bond (to Zn)", "isotope": "69Ga", "quadrupole_coupling_size_MHz": 10.7, "highest_NQR_line_MHz": 5.63}}}, "ground_state": {"method": "r²SCAN", "program": "dft", "energy_above_hull_meV_per_atom": 49, "magnetic_order": "ferromagnetic", "kind_of_order_is_decided_in_this_method": false}, "notes_on_the_results": {"notes": ["By Löwdin's projections, Ga's p orbital along the axis of Vzz holds 0.95 electrons, and the two across it 0.89 each on average. These counts move charge from anions to cations, so they compare only between sites with like neighbours, and to about 0.03 electron. In our tests an imbalance of under 0.2 electron followed the gradient poorly.", "At Ba1, Ba2, Zn1 and Zn2, a coarser mesh of k-points may change the gradient by up to a quarter, or by 0.04 × 10²¹ V/m² where it is small.", "Where the asymmetry is near 1, Vzz's sign and axis say little.", "The remaining notes are on the crystal's structure and ground state.", "The magnetic order is undecided, since no order with opposed spins was tried. DFT often gives a metal weak moments that the real one lacks, so this one's may not be real."]}, "run_times": {"this_property": ["r²SCAN single point with electric field gradients, 2 runs (10 atoms, spin-polarised): 1.8 min (720 k-points) and 2.9 min (1,512 k-points) on 16 vCPUs (AMD EPYC).", "r²SCAN single point (10 atoms, 300 k-points, spin-polarised): 66 s on 16 vCPUs (AMD EPYC).", "Together these used 94 vCPU-minutes."]}}